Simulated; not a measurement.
{"material": "amorphous Hf₆₈Te₃₂ oxide", "family": "optical oxide films and glasses", "design": {"base": "Hf", "second": "Te", "second_percent": 32, "third": null, "third_percent": 0, "fourth": null, "fourth_percent": 0}, "nominal_atomic_percent": {"Hf": 22.67, "O": 66.67, "Te": 10.67}, "method": "One cell of this glass, which learned potentials quenched from the melt and DFT then relaxed. One cell's values scatter about the glass's. Springs kept the hot anions from pairing. So fast a quench leaves more disorder than a real glass has, and the composition may really crystallise or unmix. VASP then calculated the cells in r²SCAN+rVV10 at one k-point, without spin. A cell counts as relaxed if no force is over 0.15 eV/Å. A learned potential proposes how the ions follow a strain or a field, and directions in which it slides are pinned. That can leave one cell's modulus a fifth too high. The moduli are Voigt's averages, an upper bound. Neighbours are counted within 1.32 times the cation's usual distance to its three nearest anions, and their means are over the cations. The mean bond length averages each kind of bond's median. The formation energy is from the elements' crystals and molecules, whose runs had their own cutoff and k-meshes, with no correction. The electrons' responses are plain r²SCAN's. The spectrum is of independent electrons on a finer mesh, with the empty bands raised by HSE06's shift. Tauc's line is fitted where α is 30,000 to 200,000 per cm, and no gap is given where it ends well below the cells' lowest transitions. The index is at 633 nm, from ε∞ in a finite field, with that spectrum's dispersion.", "check_against_measurements": {"summary": "Against measurements on dense films and bulk glasses of oxides and oxynitrides, this method's mean error, and its root-mean-square error in a change, were: density 1% low and 5% (45 cases); Young's modulus 18% low and 21% (29 cases); index 1% high and 3% (34 cases); dielectric constant κ 3% low and 37% (76 cases); Tauc gap 13% low and 23% (31 cases, and 1 with no value). Over amorphous materials of all sorts, they were 1% high and 2% for 50 bond lengths, and 1% high and 13% for 53 coordination numbers. No formation energy or thermal conductivity was compared.", "properties": {"density": {"bar": "met", "least_change_taken_as_resolved": "12%"}, "Young's modulus": {"bar": "missed, with an error in a change of 21% (23% among films), against a bar of 11% and 64% for predicting no change", "least_change_taken_as_resolved": "26%"}, "refractive index": {"bar": "missed, with an error in a change of 4.1% among films, against a bar of 3.5% and 19% for predicting no change", "least_change_taken_as_resolved": "7%"}, "dielectric constant κ": {"bar": "missed, with an error in a change of 37% (45% among films), against a bar of 15% and 90% for predicting no change", "least_change_taken_as_resolved": "57%"}, "Tauc gap": {"bar": "missed, with an error in a change of 23%, against a bar of 9% and 39% for predicting no change", "least_change_taken_as_resolved": "26%"}, "mean bond length": {"bar": "missed, with an error in a change of 2.7% among films, against a bar of 2% and 22% for predicting no change", "least_change_taken_as_resolved": "4%"}, "mean coordination number": {"bar": "missed, with an error in a change of 13% (15% among films), against a bar of 10% and 69% for predicting no change", "least_change_taken_as_resolved": "17%"}}}, "atoms_in_the_cell": {"Hf": 23, "O": 68, "Te": 11}, "density_g_per_cm3": 7.476, "youngs_modulus_gpa": 78.442, "mean_coordination": 5.5, "mean_bond_length_angstrom": 2.061, "formation_energy_ev_per_atom": -2.831, "static_dielectric_constant": 14.987, "refractive_index": 2.042, "tauc_gap_ev": 4.219, "bulk_modulus_gpa": 60.015, "shear_modulus_gpa": 30.59, "electronic_dielectric_constant": 4.011, "hse06_gap_between_levels_at_gamma_ev": 3.42, "failures": [], "structure_from_the_learned_potential": {"cubic_cell_side_angstrom": 11.349, "positions_angstrom": {"Hf": [[6.923, 8.01, 2.42], [8.863, 3.202, 0.26], [1.041, 0.102, 8.242], [9.787, 6.72, 0.57], [7.057, 5.435, 4.256], [0.751, 2.434, 5.956], [3.098, 0.329, 5.626], [9.627, 10.583, 9.439], [6.123, 11.063, 4.806], [5.869, 2.847, 5.739], [4.828, 10.494, 1.951], [10.102, 4.57, 3.614], [7.44, 4.646, 8.115], [9.985, 7.697, 4.361], [0.859, 4.437, 0.8], [3.055, 5.007, 6.721], [6.549, 5.569, 0.153], [0.068, 9.824, 1.227], [7.866, 11.254, 0.823], [3.144, 11.335, 10.492], [0.308, 1.281, 11.147], [6.887, 8.612, 10.284], [6.468, 2.623, 2.472]], "O": [[2.667, 10.389, 8.82], [10.34, 4.892, 1.654], [10.938, 3.317, 10.746], [6.815, 1.521, 4.347], [10.351, 8.605, 0.115], [11.044, 3.039, 4.334], [2.927, 6.976, 6.166], [7.844, 7.426, 0.28], [8.865, 3.62, 9.408], [7.743, 1.593, 10.72], [1.871, 2.503, 0.601], [4.019, 3.526, 6.008], [1.313, 4.23, 6.699], [10.858, 0.903, 9.296], [0.013, 6.215, 3.809], [7.541, 2.558, 6.975], [8.216, 3.951, 3.306], [8.698, 0.295, 7.981], [8.637, 8.66, 9.01], [2.192, 1.348, 7.103], [1.986, 4.878, 10.536], [9.17, 8.717, 5.902], [1.997, 4.209, 2.403], [10.714, 5.946, 10.235], [4.936, 0.942, 10.217], [6.512, 6.024, 2.231], [6.557, 9.81, 6.318], [9.318, 5.515, 7.851], [4.093, 9.647, 11.336], [3.733, 5.138, 8.544], [9.297, 10.663, 2.313], [6.136, 0.655, 1.723], [4.282, 11.002, 3.943], [8.552, 5.15, 0.082], [1.878, 1.374, 9.743], [6.066, 3.242, 9.058], [4.977, 0.934, 6.141], [7.611, 7.075, 7.151], [8.351, 1.715, 1.848], [1.969, 8.84, 1.583], [11.106, 9.783, 8.342], [5.766, 8.614, 8.589], [0.336, 7.884, 5.767], [10.579, 2.348, 1.441], [9.061, 5.902, 4.812], [8.947, 7.611, 2.615], [9.95, 11.303, 0.028], [5.76, 3.849, 3.985], [4.579, 4.97, 11.267], [7.642, 10.498, 10.244], [3.401, 0.405, 1.292], [6.618, 9.574, 0.913], [4.51, 2.868, 1.871], [4.587, 8.308, 2.18], [0.038, 8.66, 3.08], [6.865, 3.596, 0.783], [1.201, 10.747, 11.19], [11.145, 0.644, 6.493], [10.228, 2.894, 7.021], [6.666, 7.391, 4.401], [0.384, 0.309, 2.166], [6.781, 5.846, 9.477], [5.415, 7.411, 11.155], [6.546, 4.824, 6.229], [1.917, 1.439, 4.602], [6.518, 9.837, 3.346], [2.337, 9.838, 6.029], [0.784, 6.553, 1.221]], "Te": [[3.69, 7.866, 0.534], [1.721, 8.28, 6.927], [9.189, 1.382, 6.514], [9.459, 7.724, 7.546], [2.793, 2.284, 2.291], [1.43, 7.315, 2.843], [10.082, 1.053, 2.852], [6.003, 8.077, 6.785], [10.59, 4.44, 9.008], [3.59, 3.976, 10.065], [6.487, 1.388, 9.232]]}}, "structure_relaxed_by_dft": {"cubic_cell_side_angstrom": 11.358, "positions_angstrom": {"Hf": [[6.915, 8.019, 2.414], [8.875, 3.195, 0.287], [1.036, 0.111, 8.228], [9.769, 6.718, 0.619], [7.072, 5.441, 4.242], [0.756, 2.502, 5.981], [3.084, 0.386, 5.611], [9.637, 10.583, 9.437], [6.09, 11.075, 4.805], [5.891, 2.862, 5.743], [4.82, 10.495, 1.944], [10.107, 4.584, 3.632], [7.458, 4.666, 8.129], [9.987, 7.713, 4.363], [0.867, 4.42, 0.828], [3.082, 5.084, 6.703], [6.54, 5.544, 0.166], [0.08, 9.805, 1.202], [7.873, 11.251, 0.817], [3.158, 11.324, 10.462], [0.31, 1.26, 11.162], [6.898, 8.591, 10.282], [6.456, 2.606, 2.469]], "O": [[2.657, 10.381, 8.788], [10.377, 4.877, 1.67], [10.947, 3.309, 10.775], [6.82, 1.514, 4.348], [10.37, 8.575, 0.11], [10.965, 3.029, 4.398], [2.954, 7.071, 6.154], [7.846, 7.426, 0.288], [8.879, 3.642, 9.462], [7.751, 1.576, 10.733], [1.871, 2.498, 0.593], [4.058, 3.578, 6.046], [1.338, 4.314, 6.658], [10.862, 0.896, 9.311], [0.006, 6.234, 3.808], [7.566, 2.596, 6.985], [8.228, 3.972, 3.271], [8.708, 0.298, 7.981], [8.671, 8.641, 9.007], [2.181, 1.392, 7.108], [1.985, 4.864, 10.559], [9.17, 8.687, 5.93], [1.963, 4.115, 2.459], [10.704, 5.911, 10.311], [4.944, 0.956, 10.187], [6.501, 6.036, 2.224], [6.519, 9.79, 6.291], [9.338, 5.519, 7.909], [4.108, 9.622, 11.294], [3.702, 5.177, 8.555], [9.273, 10.653, 2.308], [6.137, 0.64, 1.712], [4.248, 11.053, 3.921], [8.542, 5.14, 0.172], [1.88, 1.356, 9.751], [6.1, 3.26, 9.083], [4.968, 0.958, 6.127], [7.639, 7.076, 7.187], [8.356, 1.699, 1.856], [1.968, 8.834, 1.579], [11.125, 9.798, 8.331], [5.797, 8.615, 8.579], [0.374, 7.967, 5.678], [10.575, 2.317, 1.447], [9.069, 5.917, 4.819], [8.947, 7.589, 2.607], [9.966, 11.276, 0.026], [5.781, 3.85, 3.987], [4.575, 4.947, 11.24], [7.671, 10.476, 10.253], [3.416, 0.381, 1.227], [6.615, 9.576, 0.91], [4.49, 2.858, 1.899], [4.561, 8.299, 2.152], [0.016, 8.649, 3.039], [6.855, 3.567, 0.777], [1.218, 10.739, 11.182], [11.151, 0.667, 6.492], [10.26, 2.894, 7.1], [6.685, 7.405, 4.4], [0.362, 0.283, 2.14], [6.827, 5.875, 9.509], [5.425, 7.398, 11.18], [6.579, 4.845, 6.228], [1.919, 1.546, 4.61], [6.45, 9.833, 3.343], [2.292, 9.92, 6.031], [0.853, 6.52, 1.269]], "Te": [[3.696, 7.866, 0.498], [1.706, 8.342, 6.896], [9.224, 1.401, 6.543], [9.489, 7.695, 7.563], [2.783, 2.237, 2.282], [1.434, 7.338, 2.873], [10.083, 1.022, 2.849], [6.031, 8.054, 6.788], [10.609, 4.443, 9.064], [3.569, 3.983, 10.042], [6.504, 1.407, 9.24]]}}, "run_times": ["melt and quench on the learned potential PET-MAD-S 1.6 (with VASP's single points, to correct its pressure), 6 runs (99 to 102 atoms): 5,411 to 10,144 s each on 4 vCPUs (Intel Xeon).", "r²SCAN+rVV10 relaxation in VASP, 6 runs (99 to 102 atoms): 263 to 749 s each on 16 vCPUs (AMD EPYC, Intel Xeon).", "r²SCAN response to a field in VASP, 4 runs (99 to 102 atoms): 736 to 3,347 s each on 16 vCPUs (AMD EPYC, Intel Xeon).", "r²SCAN+rVV10 force constants in VASP, 4 runs (99 to 102 atoms): 582 to 870 s each on 16 vCPUs (AMD EPYC, Intel Xeon).", "r²SCAN+rVV10 elastic constants in VASP, 6 runs (99 to 102 atoms): 529 to 1,197 s each on 16 vCPUs (AMD EPYC, Intel Xeon).", "HSE06 levels in VASP, 4 runs (99 to 102 atoms): 138 to 270 s each on 16 vCPUs (AMD EPYC, Intel Xeon).", "r²SCAN optical spectrum in VASP, 4 runs (99 to 102 atoms): 436 to 2,209 s each on 16 vCPUs (AMD EPYC, Intel Xeon).", "r²SCAN response to a field in VASP (again, by damped steps, as the Born charges had missed their sum rule) (102 atoms): 2,201 s on 16 vCPUs (AMD EPYC)."]}